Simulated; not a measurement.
{"formula": "Mn2CoRu", "space_group": "P4/mmm", "property": "plasma frequency and Fermi velocity", "method": {"name": "r²SCAN", "program": "The DFT code and BoltzTraP2 26.3.1", "known_error": "In our tests on 28 metals, its plasma frequencies missed the measured ones by 13% in the median and were mostly too high, most of all in the magnets Fe and FeSn, at 1.7 and 2.6 times the measured."}, "notes": ["BoltzTraP2 interpolated the bands from 360 irreducible k-points. The sums over the Fermi surface are at 300 K, without spin–orbit coupling. The plasma frequency is Drude's, unscreened. All electrons are taken to have one mean free path λ, which isn't calculated. Correlations that make electrons heavier are left out.", "These are the figures of the magnetic order that is given, and can change much with that order.", "The remaining notes are on the crystal's structure and ground state.", "r²SCAN puts the magnetic metals Cr, Fe and Co too low in energy beside many of their compounds, so one that has been made can seem unstable, most of all where that element is among its competing phases.", "r²SCAN can give a metal moments that are too large, or that the real one lacks, and can choose the wrong order.", "r²SCAN's large moments on Mn made several metals' volumes over 5% too large in our tests."], "structure": {"cell": {"a": 2.89, "c": 6.001}, "sites": [["Mn", "2g", 0, 0, 0.2341], ["Co", "1c", 0.5, 0.5, 0], ["Ru", "1d", 0.5, 0.5, 0.5]], "relaxed_in": "r²SCAN", "starting_structure": "a calculated one from the Alexandria database"}, "values": {"plasma_frequency_eV": 4.32, "rms_fermi_velocity_1e5_m_per_s": 3.91, "resistivity_times_mean_free_path_1e-16_ohm_m2": 11.2, "lowest_plasma_frequency_eV": 3.85, "highest_plasma_frequency_eV": 4.54, "resistivity_times_mean_free_path_along_best_axis_1e-16_ohm_m2": 10.0, "resistivity_times_mean_free_path_along_worst_axis_1e-16_ohm_m2": 14.5, "spin_polarisation_of_current_percent": 34}, "ground_state": {"method": "r²SCAN", "program": "dft", "energy_above_hull_meV_per_atom": 34, "magnetic_order": "ferrimagnetic"}, "notes_on_the_results": {"notes": ["The plasma frequency is 4.54 eV in the ab plane and 3.85 along c, with a root mean square of 4.32.", "The resistivity times λ is 10.0 × 10⁻¹⁶ Ω m² in the ab plane and 14.5 along c, with a harmonic mean of 11.2.", "The mean plasma frequency is 3.54 eV for the majority spin and 2.48 eV for the minority spin, which add in squares. In these sums the two spins have 0.46 and 0.12 states per eV and atom, with root-mean-square velocities of 3.59 and 4.96 × 10⁵ m/s. With one relaxation time, the current's spin polarisation is 34%, in favour of the majority spin."]}, "run_times": {"this_property": ["r²SCAN single point with band energies (4 atoms, 4,096 k-points, bands at 147 k-points, spin-polarised): 34 s on 4 vCPUs (AMD EPYC).", "r²SCAN single point with band energies, 2 runs (4 atoms, 4,096 k-points, spin-polarised): 11 s (bands at 360 k-points) and 13 s (bands at 320 k-points) on 16 vCPUs (AMD EPYC).", "BoltzTraP2, band interpolation and Boltzmann transport, 2 runs (4 atoms, 10 bands): 15 s (360 irreducible k-points) and 16 s (147 irreducible k-points) on 4 vCPUs (AMD EPYC).", "Together these used 11 vCPU-minutes."]}}